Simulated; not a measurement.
{"formula": "Rb2Cu(H2P2O7)2·2H2O", "space_group": "P-1", "property": "effective masses", "method": {"name": "r²SCAN without spin–orbit coupling or phonons, as the bare bands' conductivity masses, averaged over each edge's carriers at 300 K", "program": "The DFT code and BoltzTraP2 26.3.1", "known_error": "We have no test on magnets or on bands as narrow as its electrons' and holes', whose masses depend strongly on the functional, and whose real carriers often hop as small polarons."}, "notes": ["A carrier's mass is the harmonic mean over directions.", "The distance to the next band is the least at one k-point, among the states within 0.1 eV of the edge.", "A density-of-states mass is that of one band with both spins which would hold as many carriers.", "The moments are held in their order, which a real crystal may have lost at 300 K. Another order, even of nearly the same energy, can halve or double a heavy mass.", "Values are capped at 50 mₑ. A heavier mass is only rough, and the interpolation's noise can make it far too light.", "Coordinates of k are in the reciprocal axes of the conventional cell.", "The remaining notes are on the crystal's structure and ground state.", "r²SCAN can choose the wrong magnetic order, or give one to a crystal that really has none."], "caution": "Some of these results are doubtful; see the notes after them.", "values": {"electron_mass_mₑ": "over 50", "electron_masses_by_direction_mₑ": {"along a": "over 50", "at 15° from [011]": "over 50", "at 9° from [01−1]": "over 50"}, "electron_density_of_states_mass_mₑ": 16, "effective_density_of_conduction_states_at_300_K_per_cm3": 1.6e+21, "conduction_bottom_at": "zone-boundary point k = (0.5, 0.5, 0)", "distance_to_the_next_conduction_band_of_its_spin_eV": 3.1, "distance_to_the_conduction_bottom_of_the_other_spin_eV": 3.1, "hole_mass_mₑ": "over 50", "hole_masses_by_direction_mₑ": {"at 9° from [011]": 30, "at 12° from [01−1]": 39, "normal to the bc plane": "over 50"}, "hole_density_of_states_mass_mₑ": 11, "effective_density_of_valence_states_at_300_K_per_cm3": 9.7e+20, "valence_top_at": "Γ", "distance_to_the_next_valence_band_of_its_spin_eV": 0.75, "distance_to_the_valence_top_of_the_other_spin_eV": 0.68}, "structure": {"cell": {"a": 6.887, "b": 7.458, "c": 7.827, "alpha": 83.72, "beta": 71.87, "gamma": 84.32}, "sites": [["Rb", "2i", 0.3906, 0.7738, 0.2205], ["Cu", "1a", 0, 0, 0], ["H", "2i", 0.1154, 0.3164, 0.7636], ["H", "2i", 0.132, 0.1864, 0.6157], ["H", "2i", 0.2477, 0.4557, 0.0287], ["H", "2i", 0.4457, 0.2298, 0.3952], ["P", "2i", 0.1734, 0.2302, 0.2334], ["P", "2i", 0.2472, 0.6885, 0.7577], ["O", "2i", 0.0552, 0.2133, 0.7385], ["O", "2i", 0.0659, 0.7284, 0.6657], ["O", "2i", 0.1969, 0.1136, 0.0815], ["O", "2i", 0.2312, 0.8286, 0.887], ["O", "2i", 0.2391, 0.4956, 0.8388], ["O", "2i", 0.2648, 0.4162, 0.1536], ["O", "2i", 0.264, 0.1497, 0.3781], ["O", "2i", 0.435, 0.7122, 0.5854]], "relaxed_in": "r²SCAN", "starting_structure": "a calculated one from the Materials Project"}, "ground_state": {"method": "r²SCAN", "program": "dft", "energy_above_hull_meV_per_atom": 5, "magnetic_order": "ferromagnetic", "kind_of_order_is_decided_in_this_method": false}, "notes_on_the_results": {"notes": ["Electrons, whose edge lies at the zone-boundary point k = (0.5, 0.5, 0): 88 mₑ along a, 470 at 15° from [011] and 11000 at 9° from [01−1], with a harmonic mean of 220. Their density-of-states mass, that of one band with both spins which would hold as many carriers as all their valleys do, is 16.2 mₑ. At the edge's own wavevector, the next band of its spin lies 4.99 eV higher. Among the states within 0.1 eV of the edge, that vertical distance falls to about 3.10 eV. The other spin's edge lies about 3.10 eV higher.", "Holes, whose edge lies at Γ: 30.0 mₑ at 9° from [011], 38.7 at 12° from [01−1] and 1200 normal to the bc plane, with a harmonic mean of 50. Their density-of-states mass, that of one band with both spins which would hold as many carriers as all their valleys do, is 11.4 mₑ. At the edge's own wavevector, the next band of its spin lies 0.82 eV lower. Among the states within 0.1 eV of the edge, that vertical distance falls to about 0.75 eV. The other spin's edge lies about 0.68 eV lower.", "The gap of these bands, 1.47 eV, is well under HSE06's, 4.57, but HSE06 can overstate the gaps of such compounds, so either may be the nearer.", "The remaining notes are on the crystal's structure and ground state.", "The magnetic order is undecided, since the lowest states are too close to rank with confidence.", "Without a U, the gap in r²SCAN of a compound with moments on an open d shell can be several times too narrow."]}, "run_times": {"this_property": ["r²SCAN single point with band energies, 5 runs (31 atoms, 140 k-points, spin-polarised): from 30 s (bands at 1 k-point) to 77 s (bands at 320 k-points) on 16 vCPUs (AMD EPYC), summing to 4.3 min.", "BoltzTraP2, band interpolation and Boltzmann transport (31 atoms, 2 bands, 74 irreducible k-points): 4 s on 4 vCPUs (AMD EPYC).", "Together these used 70 vCPU-minutes."]}}